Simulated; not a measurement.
{"formula": "Sr2ScAsO6", "space_group": "Fm-3m", "property": "refractive index and optical absorption", "method": {"name": "r²SCAN by independent particles, moved to HSE06's gap, without excitons, local fields, phonons or spin–orbit coupling", "program": "dft", "known_error": "In our tests on 54 crystals with direct gaps over 1.2 eV, it missed the refractive index measured below the gap by 3% on average, while Abbe numbers were about a quarter too high, and absorption near the edge was often only half the measured."}, "notes": ["The remaining notes are on the crystal's structure and ground state.", "The gap in r²SCAN is typically 20 to 30% too narrow, by our tests."], "structure": {"cell": {"a": 7.811}, "sites": [["Sr", "8c", 0.25, 0.25, 0.25], ["Sc", "4a", 0, 0, 0], ["As", "4b", 0.5, 0.5, 0.5], ["O", "24e", 0.265, 0, 0]], "relaxed_in": "r²SCAN", "starting_structure": "a calculated one from the Alexandria database"}, "values": {"refractive_index_at_long_wavelengths": 1.93, "electronic_permittivity": 3.71, "refractive_index_at_589_nm": 1.95, "abbe_number": 48, "onset_of_direct_absorption_at_1_per_μm_eV": 6.3, "onset_above_band_gap_eV": 1.06, "onset_of_direct_absorption_at_10_per_μm_eV": 6.6, "direct_absorption_at_589_nm_per_μm": 0, "efficiency_of_an_ideal_solar_cell_0.5_μm_thick_by_direct_absorption_percent": 0.0}, "ground_state": {"method": "r²SCAN", "program": "dft", "energy_above_hull_meV_per_atom": 28, "magnetic_order": "none"}, "notes_on_the_results": {"notes": ["Every transition is moved up by 1.25 eV, which makes the least direct gap 5.33 eV, as in HSE06. The band gap in HSE06 is 5.25 eV, and without phonons nothing is absorbed between the two.", "The transition across r²SCAN's least direct gap, at X, is forbidden or nearly so: its Kane energy 2|p|²/m is under 0.01 eV. The first transition at that point whose mean Kane energy is 1 eV or more lies 1.17 eV higher.", "Direct absorption that is under 1 per μm, but can still matter in a thick piece, begins at the least direct gap of 5.33 eV.", "Up to 12 eV, the mean ε₂, smoothed, has 5 peaks, of which the lowest in energy and the most prominent are 5.7 at 7.2 eV, 5.4 at 7.7 eV, 4.9 at 10.1 eV and 6.5 at 11.4 eV.", "The onsets share the error of HSE06's gap. In our tests on crystals other than halides to which it gave 4 to 6 eV, HSE06 missed 14 measured band gaps by 0.4 eV on average, nearly always too narrow, and 28 edges of absorption by as much, either way."]}, "run_times": {"this_property": ["HSE06 single point (10 atoms, 4×4×4 k-mesh): 10 s on 16 vCPUs (AMD EPYC).", "r²SCAN single point with independent-particle optics, 2 runs (10 atoms, 5×5×5 k-mesh): 6 s (1 k-point for the optics, 32 empty bands) and 37 s (43 empty bands) on 4 vCPUs (AMD EPYC).", "Together these used 5.5 vCPU-minutes."]}}